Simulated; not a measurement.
{"material": "amorphous SiO₂/largely crystalline HfO₂ with an oxide layer of 50% Al and 50% In", "family": "dipole layers between amorphous silica and largely crystalline hafnia", "design": {"dopant": "Al", "codopant": "In", "share": 50}, "added_cations_1e14_per_cm2": {"Al": 3.63, "In": 3.63}, "method": "Learned potentials made this structure. NEP89 quenched the two films, and PET-MAD relaxed them, and then, with every mass set to 25 u, melted the middle of the stack at 5000 K, held it at 3200 K for 4.5 ps, cooled it to 1400 K in 9 ps and then to 100 K, and relaxed it. r²SCAN at 500 eV (PAW, Γ point, dipole correction) then relaxed it for up to 12 steps, towards 0.12 eV/Å. Atoms tagged 0 stayed where the potentials put them, and those tagged 2 moved as one body. The undoped stacks' and crystalline oxides' values were calculated beforehand in the DFT code, with the same PAW files. A threshold shift is the vacuum step of a blank, which is the same stack with a layer of HfO₂, less this stack's.", "check_against_measurements": "This method missed its check: for six elements, differences between mean shifts were 0.32 V off, where 0.25 was allowed and predicting no change gives 0.44. That supports a large change's direction, and not its size. The other quantities are unchecked. Measured with Al alone, in other stacks: +40 mV for each 10¹⁴/cm² (Suarez-Segovia et al., IEEE Electron Device Letters), and +0.12 V for 0.56 nm of its oxide (Zheng et al., IEEE Transactions on Electron Devices, 2022). No measured shift was compared for In.", "limits": "There is no silicon channel, gate metal or fixed charge, and the layer was put at the interface by hand. The potentials have no explicit long-range electrostatics. PET-MAD's energies favour large dipoles more than r²SCAN's do, so it probably exaggerates differences between layers. The slab's free faces can set its gap. The melt's height is fixed by an assumed volume for each oxide, which the added thickness mostly repeats.", "note": "This is one small glass. Its step scatters from glass to glass by 0.6 to 1.2 V, depending on the layer, so only the mean of many is a prediction. A state's shares are as the DFT code divides it among the atoms, and another division would give other shares.", "zero_of_the_shifts": "The blank only adds HfO₂ to HfO₂, which should shift nothing, yet its vacuum step lies 0.26 ± 0.05 V from that of the stack with no layer, for an unknown cause. So the zero of these shifts is unsure by about that much, and those from the blank were mostly more negative than the measured ones.", "threshold_shift_of_all_cells_V": {"mean": 0.037, "standard_error": 0.075, "cells": 128, "mean_from_the_stack_with_no_layer": 0.302}, "r2SCAN": {"vacuum_step_hafnia_less_silica_eV": -0.726, "slab_gap_eV": 3.041, "highest_filled_state_shares": {"O": 0.95, "Si": 0.0, "Hf": 0.05, "In": 0.0, "Al": 0.0}, "lowest_empty_state_shares": {"O": 0.53, "Si": 0.06, "Hf": 0.01, "In": 0.39, "Al": 0.01}, "threshold_shift_V": -0.691, "largest_force_left_eV_per_angstrom": 0.098, "dopants": {"Al": {"effective_coordination_number": 4.1, "oxygen_bond_angstrom": 1.776, "share_of_its_oxygens_on_Si": 0.62, "share_of_its_oxygens_on_Hf": 0.56}, "In": {"effective_coordination_number": 4.77, "oxygen_bond_angstrom": 2.126, "share_of_its_oxygens_on_Si": 0.63, "share_of_its_oxygens_on_Hf": 0.42}}, "Si_O_Si_bridges": 38, "oxygens_on_one_Si": 20, "O_O_bonds": 0}, "structure_from_the_learned_potentials": {"cell_angstrom": [10.5, 10.5, 29.0], "elements": "O O O O O O Si O O O O O Si Si O O Si O O Si O O Si Si O O O Si O Si Si O O O O O Si O O O Si O O Si Si Si O Si Si Si Si Si O O Si Si O O O O O Si O O Si O O O O O O O Hf O Hf Hf O Hf Hf Hf O Hf O O O O O O O Hf Hf O Hf Hf O O O O Hf O O O Hf O O O O Hf O O O O O Hf O O O Hf Hf Hf O Hf O O O Hf Hf O O O O O O O O O O Hf Hf O O O Hf O O In Al Al O O O O In O O O Al O In In O O O Al", "tags": "11011101000011110100001111110101011001101010001011111001111110011000000121112121222212212121211121221121211211122111211112222122112212222121112211111111111111111111", "positions_angstrom": [[9.676, 3.174, 15.0], [4.603, 8.94, 12.624], [5.738, 10.232, 6.407], [8.303, 0.123, 16.08], [3.074, 6.442, 14.299], [4.658, 1.829, 10.285], [6.43, 6.566, 7.635], [0.934, 7.408, 9.595], [1.25, 0.537, 7.52], [0.655, 1.933, 5.4], [3.642, 8.702, 6.845], [6.142, 5.999, 9.157], [3.398, 2.758, 13.664], [5.159, 6.878, 10.121], [10.066, 1.295, 9.179], [6.235, 0.243, 11.666], [0.728, 7.141, 8.036], [2.19, 1.828, 9.602], [9.621, 7.134, 5.489], [8.644, 1.46, 8.374], [10.139, 5.967, 7.793], [3.02, 0.403, 5.727], [2.128, 5.965, 15.478], [9.552, 9.964, 15.279], [4.931, 2.473, 17.034], [8.812, 3.111, 12.518], [9.952, 8.265, 11.551], [6.977, 5.683, 15.379], [0.461, 9.756, 5.294], [6.022, 9.145, 11.841], [0.999, 1.764, 8.556], [4.636, 6.032, 11.353], [2.16, 6.698, 7.384], [2.248, 7.971, 11.764], [8.272, 4.776, 10.735], [4.944, 6.432, 6.921], [1.363, 0.512, 5.903], [7.911, 2.386, 9.587], [7.378, 8.594, 12.535], [7.773, 0.113, 8.148], [3.508, 0.881, 9.71], [8.379, 9.39, 5.978], [0.333, 0.43, 15.441], [7.14, 9.61, 7.035], [4.124, 10.233, 6.784], [3.674, 7.267, 7.556], [6.443, 2.893, 11.722], [10.28, 2.947, 6.384], [0.823, 7.458, 11.173], [8.94, 8.434, 12.821], [3.094, 9.34, 12.147], [7.835, 3.248, 10.981], [7.566, 4.701, 14.157], [0.056, 8.493, 7.44], [9.87, 8.713, 5.988], [5.411, 1.648, 11.693], [2.256, 9.999, 13.312], [0.789, 5.949, 11.808], [9.406, 8.423, 15.857], [6.708, 7.214, 14.986], [7.182, 2.161, 14.632], [9.252, 5.818, 6.437], [8.962, 2.128, 6.922], [5.932, 8.268, 10.5], [8.301, 3.185, 14.14], [9.746, 4.379, 5.793], [3.961, 7.389, 9.151], [6.796, 8.162, 7.698], [7.65, 5.815, 6.842], [4.055, 0.388, 8.278], [0.745, 3.134, 7.7], [3.19, 10.176, 10.751], [5.292, 6.656, 22.176], [8.997, 4.167, 19.68], [3.842, 8.812, 19.752], [8.623, 5.732, 18.446], [5.291, 2.772, 23.649], [6.984, 8.53, 19.695], [3.541, 4.068, 23.279], [0.808, 2.913, 16.216], [1.792, 2.772, 23.651], [7.043, 9.319, 23.277], [0.042, 0.289, 21.89], [7.042, 2.818, 21.695], [5.456, 9.688, 20.29], [5.294, 8.024, 23.647], [5.291, 10.464, 23.701], [3.767, 4.593, 18.108], [3.54, 2.817, 21.694], [1.702, 5.614, 18.409], [3.542, 9.318, 23.277], [8.819, 9.451, 19.895], [7.039, 4.068, 23.279], [0.127, 2.975, 19.52], [5.242, 7.072, 20.042], [10.408, 6.765, 18.145], [3.542, 0.29, 21.887], [7.023, 9.913, 18.116], [8.79, 6.654, 22.177], [0.045, 8.069, 21.69], [4.473, 8.196, 17.838], [8.829, 1.643, 20.028], [0.042, 9.316, 23.278], [1.75, 1.514, 19.933], [3.543, 5.541, 21.89], [5.48, 10.152, 15.951], [3.705, 0.109, 18.495], [1.791, 6.654, 22.175], [10.418, 9.66, 18.004], [0.247, 4.238, 17.702], [6.758, 4.764, 18.765], [8.792, 8.023, 23.648], [8.791, 10.465, 23.706], [7.135, 3.008, 19.579], [1.88, 4.011, 19.714], [1.742, 6.808, 19.993], [0.043, 2.816, 21.697], [8.795, 0.364, 18.392], [0.041, 8.248, 19.561], [3.449, 2.683, 19.161], [10.408, 1.706, 17.857], [5.293, 1.405, 22.176], [3.543, 8.067, 21.692], [1.791, 5.214, 23.702], [5.291, 5.214, 23.704], [6.425, 1.433, 16.308], [1.792, 1.404, 22.178], [8.793, 2.774, 23.652], [2.264, 1.983, 14.634], [5.289, 2.232, 19.907], [8.788, 5.214, 23.705], [7.04, 5.54, 21.889], [1.805, 9.33, 19.606], [7.045, 8.069, 21.691], [1.791, 8.023, 23.646], [7.044, 0.292, 21.889], [1.793, 10.464, 23.704], [1.634, 0.284, 18.137], [0.041, 4.068, 23.281], [2.354, 4.35, 15.915], [7.16, 7.274, 18.0], [8.713, 6.927, 20.067], [8.794, 1.406, 22.18], [0.039, 5.54, 21.891], [4.43, 3.552, 14.583], [9.405, 5.273, 12.326], [4.241, 3.94, 16.286], [9.601, 6.77, 15.356], [2.607, 3.668, 12.605], [4.324, 1.621, 12.89], [9.394, 9.723, 13.674], [7.565, 2.054, 17.834], [7.031, 8.688, 16.368], [2.31, 2.192, 17.48], [2.427, 6.702, 16.883], [0.561, 5.957, 15.097], [1.98, 0.244, 14.806], [8.421, 5.752, 16.268], [3.008, 5.64, 12.446], [5.248, 6.142, 18.162], [5.694, 5.144, 16.231], [9.145, 6.975, 13.588], [2.572, 10.014, 16.288], [4.139, 9.719, 16.997]]}, "structure_after_r2SCAN": {"cell_angstrom": [10.5, 10.5, 29.0], "elements": "O O O O O O Si O O O O O Si Si O O Si O O Si O O Si Si O O O Si O Si Si O O O O O Si O O O Si O O Si Si Si O Si Si Si Si Si O O Si Si O O O O O Si O O Si O O O O O O O Hf O Hf Hf O Hf Hf Hf O Hf O O O O O O O Hf Hf O Hf Hf O O O O Hf O O O Hf O O O O Hf O O O O O Hf O O O Hf Hf Hf O Hf O O O Hf Hf O O O O O O O O O O Hf Hf O O O Hf O O In Al Al O O O O In O O O Al O In In O O O Al", "tags": "11011101000011110100001111110101011001101010001011111001111110011000000121112121222212212121211121221121211211122111211112222122112212222121112211111111111111111111", "positions_angstrom": [[9.98, 3.149, 14.931], [4.734, 8.946, 12.583], [5.738, 10.232, 6.407], [8.597, 0.128, 16.086], [3.364, 6.429, 14.263], [4.712, 1.83, 10.279], [6.43, 6.566, 7.635], [0.978, 7.402, 9.585], [1.25, 0.537, 7.52], [0.655, 1.933, 5.4], [3.642, 8.702, 6.845], [6.142, 5.999, 9.157], [3.626, 2.736, 13.675], [5.182, 6.897, 10.11], [10.073, 1.277, 9.17], [6.364, 0.227, 11.582], [0.728, 7.141, 8.036], [2.21, 1.829, 9.587], [9.621, 7.134, 5.489], [8.644, 1.46, 8.374], [10.139, 5.967, 7.793], [3.02, 0.403, 5.727], [2.435, 5.965, 15.461], [9.805, 9.958, 15.252], [5.234, 2.444, 17.074], [8.964, 3.036, 12.463], [10.087, 8.295, 11.545], [7.303, 5.67, 15.354], [0.461, 9.756, 5.294], [6.151, 9.133, 11.791], [0.999, 1.764, 8.556], [4.707, 6.06, 11.357], [2.16, 6.698, 7.384], [2.366, 7.944, 11.734], [8.346, 4.77, 10.758], [4.944, 6.432, 6.921], [1.363, 0.512, 5.903], [7.948, 2.402, 9.577], [7.517, 8.572, 12.467], [7.773, 0.113, 8.148], [3.54, 0.897, 9.715], [8.379, 9.39, 5.978], [0.595, 0.397, 15.407], [7.14, 9.61, 7.035], [4.124, 10.233, 6.784], [3.674, 7.267, 7.556], [6.543, 2.872, 11.728], [10.28, 2.947, 6.384], [0.926, 7.446, 11.165], [9.074, 8.451, 12.812], [3.212, 9.314, 12.128], [7.936, 3.231, 10.997], [7.898, 4.7, 14.1], [0.056, 8.493, 7.44], [9.87, 8.713, 5.988], [5.526, 1.622, 11.653], [2.395, 9.933, 13.327], [0.88, 5.931, 11.793], [9.71, 8.429, 15.839], [7.0, 7.2, 14.986], [7.456, 2.179, 14.691], [9.252, 5.818, 6.437], [8.962, 2.128, 6.922], [5.996, 8.275, 10.446], [8.585, 3.142, 14.114], [9.746, 4.379, 5.793], [3.961, 7.389, 9.151], [6.796, 8.162, 7.698], [7.65, 5.815, 6.842], [4.055, 0.388, 8.278], [0.745, 3.134, 7.7], [3.24, 10.189, 10.754], [5.695, 6.631, 22.159], [9.385, 4.16, 19.685], [4.214, 8.788, 19.742], [9.019, 5.702, 18.432], [5.694, 2.747, 23.632], [7.363, 8.514, 19.689], [3.945, 4.043, 23.262], [1.113, 2.897, 16.205], [2.195, 2.748, 23.634], [7.446, 9.294, 23.26], [0.445, 0.264, 21.874], [7.445, 2.793, 21.678], [5.83, 9.658, 20.276], [5.697, 7.999, 23.63], [5.695, 10.44, 23.684], [4.129, 4.58, 18.059], [3.943, 2.792, 21.677], [2.065, 5.594, 18.38], [3.945, 9.294, 23.26], [9.19, 9.438, 19.887], [7.443, 4.043, 23.262], [0.509, 2.954, 19.516], [5.623, 7.05, 20.015], [10.782, 6.759, 18.119], [3.945, 0.265, 21.87], [7.366, 9.922, 18.114], [9.193, 6.63, 22.16], [0.448, 8.044, 21.674], [4.843, 8.18, 17.813], [9.223, 1.629, 20.015], [0.445, 9.291, 23.261], [2.134, 1.495, 19.903], [3.946, 5.516, 21.873], [5.795, 10.134, 15.935], [4.066, 0.1, 18.463], [2.194, 6.629, 22.158], [10.781, 9.638, 17.995], [0.565, 4.236, 17.689], [7.144, 4.748, 18.736], [9.195, 7.998, 23.631], [9.194, 10.44, 23.689], [7.527, 3.009, 19.579], [2.265, 3.986, 19.659], [2.144, 6.795, 19.956], [0.446, 2.791, 21.68], [9.157, 0.348, 18.39], [0.417, 8.23, 19.543], [3.848, 2.644, 19.086], [10.76, 1.686, 17.838], [5.696, 1.38, 22.159], [3.946, 8.043, 21.675], [2.195, 5.189, 23.685], [5.694, 5.189, 23.687], [6.745, 1.404, 16.363], [2.195, 1.38, 22.162], [9.196, 2.749, 23.635], [2.511, 1.956, 14.647], [5.682, 2.241, 19.876], [9.191, 5.189, 23.688], [7.444, 5.516, 21.872], [2.177, 9.316, 19.598], [7.448, 8.044, 21.674], [2.194, 7.998, 23.629], [7.447, 0.268, 21.872], [2.196, 10.439, 23.687], [1.985, 0.266, 18.141], [0.444, 4.043, 23.264], [2.655, 4.353, 15.906], [7.54, 7.257, 17.986], [9.106, 6.903, 20.044], [9.197, 1.381, 22.163], [0.443, 5.516, 21.874], [4.702, 3.476, 14.585], [9.475, 5.289, 12.345], [4.558, 3.907, 16.274], [9.906, 6.786, 15.333], [2.81, 3.65, 12.642], [4.48, 1.563, 12.881], [9.502, 9.747, 13.666], [7.927, 2.046, 17.838], [7.318, 8.666, 16.383], [2.634, 2.185, 17.435], [2.769, 6.701, 16.854], [0.872, 5.994, 15.06], [2.237, 0.218, 14.813], [8.749, 5.729, 16.227], [3.087, 5.632, 12.436], [5.627, 6.11, 18.137], [6.04, 5.082, 16.193], [9.351, 7.011, 13.591], [2.882, 10.003, 16.276], [4.453, 9.687, 16.966]]}, "run_times": ["melt and quench of 2 cells with the learned potential PET-MAD, 64 runs (164 atoms): 1,983 to 5,738 s each on 4 vCPUs (AMD EPYC, Intel Xeon).", "r²SCAN relaxation, 128 runs (164 atoms): 97 to 1,461 s each on 16 vCPUs (AMD EPYC, Intel Xeon).", "HSE06 single point, 4 runs (164 atoms): 412 to 609 s each on 16 vCPUs (AMD EPYC)."]}